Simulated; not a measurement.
{"formula": "K2HgCl4·H2O", "space_group": "Pbam", "property": "surface energy and band edges", "of": {"face": "(0 0 1)", "terminations": ["HgO, with 2 Cl at 0.19 Å beneath it as cut", "K2Cl2, with HgO at 2.04 Å beneath it as cut"]}, "method": {"name": "r²SCAN on a slab, with HSE06 for the band edges that are marked so", "program": "dft", "known_error": "In our tests on ten faces, ionisation energies were on average 0.4 eV off in HSE06 and 0.8 in r²SCAN, and up to 1.1 and 1.7 too low (MgO), and seven faces' affinities 0.3 and 0.4 eV off on average, and up to 0.9 and 1.2; the surface energy is untested."}, "notes": ["The cut breaks 8.3 K–Cl (3.32 to 3.36 Å), 4.1 Hg–Cl (2.79 Å) and 4.1 K–O (2.83 Å) bonds per nm², for the two new faces together.", "The slab's two sides differ, so its energy and stress are their means, and any pair of numbers is in the order of the terminations.", "The slab is bare and stoichiometric. A learned potential (PET-OMat) chose its cut and starting positions, from which r²SCAN relaxed it, with its middle held. A reconstruction may have been missed.", "The values leave out spin–orbit coupling.", "The remaining notes are on the crystal's structure and ground state.", "The gap in r²SCAN is typically 20 to 30% too narrow, by our tests."], "structure": {"cell": {"a": 8.25, "b": 11.718, "c": 8.847}, "sites": [["K", "4g", 0.0807, 0.3436, 0], ["K", "4h", 0.1028, 0.3068, 0.5], ["Hg", "4e", 0, 0, 0.2304], ["O", "4f", 0, 0.5, 0.2317], ["H", "8i", 0.0879, 0.5232, 0.2983], ["Cl", "4g", 0.2041, 0.0764, 0], ["Cl", "4h", 0.2494, 0.0602, 0.5], ["Cl", "8i", 0.1189, 0.8119, 0.2527]], "relaxed_in": "r²SCAN", "starting_structure": "a measured one from the Crystallography Open Database", "slab": {"atoms": 120, "thickness_A": 26.5, "surface_cell": {"a": 8.25, "b": 11.72, "gamma": 90.0}}}, "values": {"mean_surface_energy_J_per_m2": 0.22, "ionisation_energy_eV": [7.59, 6.16], "electron_affinity_eV": [4.47, 3.03], "ionisation_energy_hse06_eV": [8.1, 6.68], "electron_affinity_hse06_eV": [4.14, 2.73], "mean_tensile_surface_stress_averaged_over_directions_N_per_m": 0.1, "outer_atoms_move_out_from_slab_middle_A": [{"Hg": -0.42, "O": -0.12}, {"K": -0.19, "Cl": 0.25}]}, "ground_state": {"method": "r²SCAN", "program": "dft", "energy_above_hull_meV_per_atom": 0, "magnetic_order": "none"}, "notes_on_the_results": {"notes": ["Another cut of this face gives 0.19 J/m², as the mean of its two sides."]}, "run_times": {"this_property": ["The learned potential PET-OMat, first guess at the structure, which DFT may not use (40 atoms): 8 s on 4 vCPUs (AMD EPYC).", "The learned potential PET-OMat, screening and relaxations of candidate slabs, 3 runs (at most 128 atoms): from 99 s (1 face) to 22 min (13 faces) on 16 vCPUs, summing to 27 min.", "r²SCAN relaxation in a fixed cell, 8 runs (4 k-points, cell with vacuum): from 23 s (40 atoms, 6 steps) to 3.2 min (80 atoms, 12 steps) on 16 vCPUs, summing to 11 min.", "r²SCAN single point, 14 runs: from 7 s (40 atoms, 3×3×3 k-mesh) to 49 s (120 atoms, 6 k-points, cell with vacuum) on 16 vCPUs, summing to 6.9 min.", "r²SCAN single point, 3 runs (40 atoms): from 39 s (18 k-points) to 48 s (16 k-points) on 4 vCPUs (Intel Xeon), summing to 2.2 min.", "r²SCAN single point with band energies, 4 runs (cell with vacuum): from 73 s to 1.9 min (both of those: 120 atoms, 6 k-points, bands at 14 k-points) on 16 vCPUs (AMD EPYC), summing to 6.2 min.", "r²SCAN single point with band energies (40 atoms, 8 k-points, bands at 1 k-point): 36 s on 4 vCPUs (Intel Xeon).", "HSE06 single point with band energies (40 atoms, 8 k-points, bands at 1 k-point): 21 s on 32 vCPUs (Intel Xeon).", "HSE06 single point, 4 runs (cell with vacuum): from 38 s (40 atoms, 4 k-points) to 1.7 min (80 atoms, 4 k-points) on 16 vCPUs (AMD EPYC), summing to 5.5 min.", "Together these used 15 vCPU-hours.", "These runs were for 4 cuts of its faces together."]}}